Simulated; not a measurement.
{"formula": "Fe2VSn", "space_group": "Fm-3m", "property": "relaxed structure and ground state", "method": {"name": "r²SCAN+D3", "program": "dft", "in_general": "The crystal is relaxed with density functional theory in a plane-wave PAW code, using r²SCAN+D3, with spin. That is r²SCAN, a meta-GGA functional, with the D3(BJ) correction for dispersion forces. DFT starts from a learned potential's guess (PET-MAD or PET-OMat) where that lies near the starting structure, and from the starting structure too where the guess goes far. A few collinear magnetic orders are tried wherever a moment survives, and the relaxation keeps the starting symmetry unless such an order lowers it. All this is at 0 K, for perfectly ordered crystals, without zero-point energy, spin–orbit coupling or a Hubbard U. D3 adds an attraction between pairs of atoms, whose strength goes by their elements and their numbers of neighbours. It is used with Becke–Johnson damping and without its three-body term. D4 has one, but its pair terms differ too, since they depend on charges and have other fitted numbers. In the binding between layers, chains or molecules, that difference outweighed the triples in about half of 38 crystals that we compared. For some elements the pairs' strength can change abruptly with the number of neighbours, which put steps of up to 75 meV per atom in the energies of their measured crystals as we scaled the cells. Such steps turned up with Cr, Mn, Fe, Co, Ni, Ge, Mo, Tc, Ru, Pd, In, Sn, W, Re, Tl and Pb, though seldom with some of them.", "caveats": ["Grey tin, the reference for Sn, really lies about 0.02 eV per atom below white tin, the metal (Mehl et al., arXiv:2010.07168), and r²SCAN makes that 0.13. So a metal's formation energy can be about 0.1 eV too high for each Sn atom, as our fit to measured intermetallics also finds, with a wide scatter. That changes its energy above competing phases only as far as elemental Sn is one of those competing phases.", "In our tests, without D3, r²SCAN made most magnetic metals' net moments too large, a few by over half. A weak moment can be several times too large, and even a large one may not be real.", "r²SCAN puts the magnetic metals Cr, Fe and Co too low in energy beside many of their compounds, so one that has been made can seem unstable, most of all where that element is among its competing phases. In our tests, the formation energies of CoSb, Co₂P, Zr₂Co, HfCo₂, FeGe, FeSi and Cr₃Si lay about 0.1 to 0.2 eV per atom above measured ones, but those of Pt's alloys with Cr or Fe (CrPt₃, FePt, FePt₃ and Fe₃Pt) lay about as far below."]}, "notes": ["r²SCAN puts the magnetic metals Cr, Fe and Co too low in energy beside many of their compounds, so one that has been made can seem unstable, most of all where that element is among its competing phases. In our tests, the formation energies of CoSb, Co₂P, Zr₂Co, HfCo₂, FeGe, FeSi and Cr₃Si lay about 0.1 to 0.2 eV per atom above measured ones, but those of Pt's alloys with Cr or Fe (CrPt₃, FePt, FePt₃ and Fe₃Pt) lay about as far below. Grey tin, the reference for Sn, really lies about 0.02 eV per atom below white tin, the metal (Mehl et al., arXiv:2010.07168), and r²SCAN makes that 0.13. So a metal's formation energy can be about 0.1 eV too high for each Sn atom, as our fit to measured intermetallics also finds, with a wide scatter. That changes its energy above competing phases only as far as elemental Sn is one of those competing phases.", "In our tests, without D3, r²SCAN made most magnetic metals' net moments too large, a few by over half. A weak moment can be several times too large, and even a large one may not be real.", "The dispersion term of r²SCAN+D3 can change abruptly with an atom's number of neighbours. As we scaled measured crystals' cells, this put steps of up to 43 meV per atom in the energies of some with Fe, and of up to 6 meV per atom in the energies of some with Sn. We didn't check this crystal or its elements' references for such a step. One could make its cell and energy wrong."], "structure": {"cell": {"a": 6.003}, "sites": [["Fe", "8c", 0.25, 0.25, 0.25], ["V", "4a", 0, 0, 0], ["Sn", "4b", 0.5, 0.5, 0.5]], "relaxed_in": "r²SCAN+D3", "starting_structure": "a measured one from the Crystallography Open Database", "before_relaxation": {"space_group": "Fm-3m", "cell": {"a": 5.959}, "sites": [["Fe", "8c", 0.25, 0.25, 0.25], ["V", "4a", 0, 0, 0], ["Sn", "4b", 0.5, 0.5, 0.5]]}}, "values": {"volume_Å3_per_atom": 13.52, "density_g_per_cm3": 8.64, "formation_energy_eV_per_atom": 0.015, "band_gap_eV": 0.0, "magnetic_order": "antiferromagnetic", "net_spin_moment_μB_per_formula_unit": 0.0, "largest_atomic_spin_moment_μB": 2.14}, "measured": ["Measured at an unlisted temperature: a = 5.959 Å (Buschow et al., Journal of Magnetism and Magnetic Materials 38, 1, 1983; COD 1523356). The relaxed volume is 2.2% larger."], "notes_on_the_results": {"notes": ["Relaxed Fe₂VSn: space group Fm-3m, 4 atoms in the primitive cell, 13.52 Å³ per atom, 8.64 g/cm³", "Neighbours: Fe has 4 Sn at 2.60 Å, 4 V at 2.60 Å and 6 Fe at 3.00 Å. V has 8 Fe at 2.60 Å and 6 Sn at 3.00 Å. Sn has 8 Fe at 2.60 Å and 6 V at 3.00 Å.", "Formation energy: 0.015 eV per atom, from ferromagnetic bcc Fe (space group Im-3m), bcc V (space group Im-3m) and grey Sn (space group Fd-3m).", "Magnetism: antiferromagnetic, with no net moment. Spins are opposed in 1/3 of the Fe–Fe pairs at 3.00 Å and in 2/3 at 4.24 Å. The spins form alternating (100) layers, 3.0 Å apart. The moments within atomic spheres, whose radii are about 0.4 of each atom's shortest bond and so grow with it, are Fe ±2.14 μB.", "This is the lowest state found from nine collinear starts. On the structure relaxed from parallel spins, rougher runs with fewer k-points give the states these energies in meV per Fe, by the share of pairs that are opposed: this order (1/3 of Fe–Fe at 3.03 Å), −95; half of Fe–Fe at 3.03 Å, −78; Fe opposed to V (all of Fe–V at 2.62 Å and none of Fe–Fe at 3.03 Å) (1.3 μB on V), 0. With each relaxed and with the full k-points, this state lies 106 meV per Fe below the state that parallel spins led to. Some spins of a parallel start turned over by themselves, so there is no relaxed parallel state to compare with. The list leaves out further states, from +59 up.", "This order strains the crystal by up to 1.9%, which is averaged out in the structure above.", "Band gap (r²SCAN+D3): none, so it is a metal. The density of states at the Fermi level, averaged over about 0.1 eV, is 0.44 per eV per atom."]}, "run_times": {"this_calculation": ["r²SCAN+D3 single point, 2 runs (spin-polarised): 5 s (4 atoms, 6×6×6 k-mesh) and 22 s (8 atoms, 256 k-points, light settings) on 4 vCPUs.", "r²SCAN+D3 relaxation (4 atoms, 9×9×9 k-mesh, spin-polarised, 7 steps): 13 s on 4 vCPUs (Intel Xeon).", "r²SCAN+D3 relaxation, 3 runs (spin-polarised): from 7 s (4 atoms, 16×16×16 k-mesh, 5 steps) to 10 s (8 atoms, 360 k-points, 8 steps) on 16 vCPUs (AMD EPYC), summing to 25 s.", "r²SCAN+D3 single point, 10 runs: from 3 s (4 atoms, 8×8×8 k-mesh, light settings) to 32 s (8 atoms, 768 k-points, spin-polarised) on 4 vCPUs, summing to 99 s.", "r²SCAN+D3 single point with band energies (8 atoms, 768 k-points, bands at 207 k-points, spin-polarised): 10 s on 16 vCPUs (AMD EPYC).", "s-dftd3, D3 dispersion energies at several volumes (4 atoms): 1 s on 4 vCPUs (Intel Xeon).", "Together these used 19 vCPU-minutes."]}}